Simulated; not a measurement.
{"formula": "La2CoCu", "space_group": "P4/mmm", "property": "optical response and colour of a metal", "method": {"name": "r²SCAN", "program": "dft", "known_error": "In our tests on 21 metals, its reflectance near 633 nm missed the measured one by 4 percentage points in the median, but by 19 to 28 in copper, TiN and AuAl₂, and in an earlier test by 38 in VN."}, "notes": ["The spectrum is that of independent particles, without local fields or spin–orbit coupling. The free electrons' damping isn't calculated, but taken as 0.1 eV. The transitions between bands are smeared by 0.1 eV, and their lifetimes, which would smooth peaks and dips, are left out.", "A reflectance is a flat surface's at normal incidence, and the colour is that of its mirror reflection in daylight. They and ε are means over polarisations. The film is free-standing and has that mean ε, and the sunlight is AM1.5G. The sphere is far smaller than the wavelength, and a value for a range is a mean over photon energy. The dip is the lowest clear local minimum from 390 to 750 nm, and its place is only rough.", "r²SCAN puts the filled d bands of Cu too high, so any transitions from them begin too low, in a true metal by some tenths of an eV. These are the figures of the magnetic order that is given, and can change much with that order. The plasma energy and colour can be far off if the moments are false. r²SCAN misplaces the f levels of La, so the transitions from or to them are unreliable.", "The lowest plasmon is taken as the first energy at which ε₁ rises through zero with an ε₂ under 2, or under 5 if that zero is sharp. The strongest peak of energy loss can lie far higher. Over 8 eV ε₁ often grazes zero, so the plasmon can be many eV wide, and another zero could have counted. Its energy hasn't been tested against measurement.", "The remaining notes are on the crystal's structure and ground state.", "r²SCAN puts the magnetic metals Cr, Fe and Co too low in energy beside many of their compounds, so one that has been made can seem unstable, most of all where that element is among its competing phases.", "r²SCAN can give a metal moments that are too large, or that the real one lacks, and can choose the wrong order."], "structure": {"cell": {"a": 3.589, "c": 7.311}, "sites": [["La", "2g", 0, 0, 0.2417], ["Co", "1c", 0.5, 0.5, 0], ["Cu", "1d", 0.5, 0.5, 0.5]], "relaxed_in": "r²SCAN", "starting_structure": "a guess, made by putting other elements into a known structure and scaling its cell"}, "values": {"unscreened_plasma_energy_of_free_electrons_eV": 3.89, "least_unscreened_plasma_energy_over_polarisations_eV": 3.59, "polarisation_of_plasmon_and_onset": "across c", "lowest_plasmon_eV": 11.06, "interband_onset_eV": null, "reflectance_percent": {"450 nm": 55, "550 nm": 52, "633 nm": 45, "650 nm": 46}, "permittivity_at_633_nm": {"ε1": 4.8, "ε2": 15}, "dip_in_reflectance": {"wavelength_nm": 630, "reflectance_percent": 45}, "interband_ε2": {"0.5 eV": 51, "0.75 eV": 26, "1 eV": 23, "1.25 eV": 20, "1.5 eV": 18, "2 eV": 16, "3 eV": 14, "5 eV": 8.6}, "colour_CIELAB": {"L*": 77, "a*": -5, "b*": -4, "C*": 6}, "sunlight_absorbed_by_an_opaque_piece_percent": 44, "daylight_through_a_10_nm_film_percent": 22, "width_of_hyperbolic_range_eV": 0.0, "absorption_of_a_small_sphere_in_water_um2_per_um3": {"400 to 700 nm": 14, "700 to 1350 nm": 7.0}, "mean_interband_ε2_from_800_to_2500_nm": 25}, "ground_state": {"method": "r²SCAN", "program": "dft", "energy_above_hull_meV_per_atom": 84, "magnetic_order": "antiferromagnetic"}, "notes_on_the_results": {"notes": ["The free electrons' plasma energy is 3.89 eV (4.0 across c and 3.6 along c). The plasmon is given for light polarised across c, where the crystal conducts best. That polarisation's ε₁ first rises through zero at 1.23 eV, but with an ε₂ of 20 that is too damped to count as a plasmon. The lowest zero that is sharp, or has little loss, is the plasmon at 11.06 eV.", "Up to 8 eV, the mean ε₂ of the transitions between bands has local peaks of 22 at 2.3 eV and 9.4 at 4.6 eV. For light polarised across c, the ε₂ of the transitions between bands is already over 1 at 0.3 eV, the lowest energy that is looked at, so no onset is given. A clear window, in which it stays under 1 just above the plasmon, is looked for only where the plasmon lies under 5 eV.", "Between 0.5 and 5 eV, a small sphere of it in water absorbs with its most prominent peak at 1.88 eV, where its cross-section for each volume is 11 μm² per μm³ and ε is 0.69 + 14i for the polarisation that absorbs most. By 5 eV that cross-section has risen further, to 63. The sphere's plasmon needs ε₁ near −3.5 and a small ε₂.", "From 1.23 eV to 1.84 eV, ε₁ is negative for one polarisation and positive for another, and that is the widest of several such stretches. But to count as hyperbolic it has to be larger in size than ε₂ in both, and no such range is 0.05 eV wide. Within that stretch it comes nearest at 1.52 eV, where ε is 2.5 + 20i across c and −2.7 + 17i along c."]}, "run_times": {"this_property": ["r²SCAN single point with independent-particle optics (8 atoms, 484 k-points, 242-point k-mesh for the optics, 172 bands, k·p interpolation between the k-points, spin-polarised): 4.4 min on 4 vCPUs (Intel Xeon)."]}}